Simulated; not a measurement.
{"formula": "Sc5As2", "space_group": "C2/c", "property": "magnetic moments under pressure", "method": {"name": "r²SCAN, from cells of slightly less and more volume with the shape and atoms relaxed, at 0 K", "program": "dft", "known_error": "In our tests of r²SCAN on three strongly magnetic metals, the net moment's fall with pressure was within 12% of the measured one in two of them, but three times too small in YFe₂, and in 29 crystals whose d ln m/d ln V was 1 or more, another meta-GGA found no magnetic order in half, and typically differed by a factor of two in the rest."}, "caution": "Some of these results are doubtful; see the notes after them.", "values": {"log_moment_slope_with_log_volume": -6.73, "hydrostatic_bulk_modulus_GPa": 64.3}, "structure": {"cell": {"a": 14.564, "b": 5.88, "c": 7.055, "beta": 97.15}, "sites": [["Sc", "4e", 0, 0.1271, 0.25], ["Sc", "8f", 0.0927, 0.3928, 0.9266], ["Sc", "8f", 0.2259, 0.0926, 0.3162], ["As", "8f", 0.1051, 0.1781, 0.5872]], "relaxed_in": "r²SCAN", "starting_structure": "a calculated one from the Alexandria database"}, "ground_state": {"method": "r²SCAN", "program": "dft", "energy_above_hull_meV_per_atom": 38, "magnetic_order": "ferromagnetic", "kind_of_order_is_decided_in_this_method": false}, "notes_on_the_results": {"notes": ["With 2% less and more volume (steps of 0.02 in ln V), and the shape and atoms relaxed, in the same magnetic order, the pressure changes by +1.35 and −1.22 GPa, which is a bulk modulus of 64.3 GPa. Each 1% of volume changes a by 0.48%, b by 0.66% and c by −0.14%, and the angles too.", "The integral of the spin density's size, which is 0.23 μB per atom, changes by +14.97% when squeezed and by −11.94% when stretched, so d ln m/d ln V is −6.73. The net moment changes by +0.220 and −0.174 μB per formula unit.", "Its elastic constants didn't settle whether the structure is mechanically stable, and these results are for it with its symmetry kept.", "The remaining notes are on the crystal's structure and ground state.", "The magnetic order is undecided, since a rougher run with opposed spins, which are slight within the atomic spheres, ended near or below parallel spins and wasn't followed up. DFT often gives a metal weak moments that the real one lacks, so this one's may not be real."]}, "run_times": {"this_property": ["r²SCAN relaxation in a fixed cell, 7 runs (14 atoms, 320 k-points, spin-polarised): from 79 s (3 steps) to 3.6 min (4 steps) on 16 vCPUs, summing to 18 min."]}}